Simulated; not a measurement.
{"series": "P on O's site in ordered InGaZnO4, at each charge, as a scatterer of heat", "what_changes": "the charge", "about": "These values are gathered from the members' own records, and the series may have further members that aren't given here. A pair of members is compared in the methods that have both. The methods disagree on it if two put it in opposite orders, each by more than any stated margin, and it's otherwise too close to tell if one is within that margin. Signs are counted likewise. A percentage is null where the mean size is within the margin. Agreement between methods doesn't show that they're right.", "quantities": [{"quantity": "the thermal resistivity that 1e20 defects per cm³ add at 300 K, in m K/kW", "methods_and_checks": ["Each value is from VASP's force constants in that method, our T-matrix for one defect, and phono3py's Boltzmann equation, with our own sum over the three lowest branches. HSE06 and PBEsol take part of their force constants from r²SCAN, so the three aren't independent. Scattering by free carriers is left out, and for dopants that give them the measured added resistivity is typically four times r²SCAN's. For other impurities r²SCAN's is typically off by a factor of 1.6, either way. Both missed our pass mark of 1.5. Defects nearly always lower the conductivity, so the tally of signs says little here."], "members": [{"member": "a charge of +1", "note": "It's at 3a (0, 0, 0.0973). In r²SCAN the guest has moved 0.7 Å off the site of the O that it replaces, so it isn't a plain substitution.", "r²SCAN": 12.9, "HSE06": 14.1, "PBEsol": 14.0}, {"member": "a charge of −1", "note": "It's at 3a (0, 0, 0.0973).", "r²SCAN": 17.8, "HSE06": 19.8, "PBEsol": 19.0}], "agreement": {"all methods": {"on_each_member's_sign": {"agree": 2, "disagree": 0}, "on_each_pair's_order": {"agree": 1, "disagree": 0}}, "HSE06 against r²SCAN": {"on_each_member's_sign": {"agree": 2, "disagree": 0}, "on_each_pair's_order": {"agree": 1, "disagree": 0}, "mean_difference": 1.6, "mean_absolute_difference_as_percent_of_the_mean_size": 10.4, "mean_absolute_difference_in_changes_between_members_as_percent_of_their_mean_size": 16.3}, "PBEsol against r²SCAN": {"on_each_member's_sign": {"agree": 2, "disagree": 0}, "on_each_pair's_order": {"agree": 1, "disagree": 0}, "mean_difference": 1.15, "mean_absolute_difference_as_percent_of_the_mean_size": 7.5, "mean_absolute_difference_in_changes_between_members_as_percent_of_their_mean_size": 2.0}}}, {"quantity": "the fall in the conductivity, as a mean over directions, at 300 K with 1e20 defects per cm³, in per cent", "methods_and_checks": ["Each value is from VASP's force constants in that method, our T-matrix for one defect, and phono3py's Boltzmann equation, with our own sum over the three lowest branches. HSE06 and PBEsol take part of their force constants from r²SCAN, so the three aren't independent. Scattering by free carriers is left out, and for dopants that give them the measured added resistivity is typically four times r²SCAN's. For other impurities r²SCAN's is typically off by a factor of 1.6, either way. Both missed our pass mark of 1.5. Defects nearly always lower the conductivity, so the tally of signs says little here."], "members": [{"member": "a charge of +1", "note": "It's at 3a (0, 0, 0.0973). In r²SCAN the guest has moved 0.7 Å off the site of the O that it replaces, so it isn't a plain substitution.", "r²SCAN": 24.1, "HSE06": 26.5, "PBEsol": 24.6}, {"member": "a charge of −1", "note": "It's at 3a (0, 0, 0.0973).", "r²SCAN": 30.5, "HSE06": 33.5, "PBEsol": 30.7}], "agreement": {"margin": 1.0, "all methods": {"on_each_member's_sign": {"agree": 2, "disagree": 0}, "on_each_pair's_order": {"agree": 1, "disagree": 0}}, "HSE06 against r²SCAN": {"on_each_member's_sign": {"agree": 2, "disagree": 0}, "on_each_pair's_order": {"agree": 1, "disagree": 0}, "mean_difference": 2.7, "mean_absolute_difference_as_percent_of_the_mean_size": 9.9, "mean_absolute_difference_in_changes_between_members_as_percent_of_their_mean_size": 9.4}, "PBEsol against r²SCAN": {"on_each_member's_sign": {"agree": 2, "disagree": 0}, "on_each_pair's_order": {"agree": 1, "disagree": 0}, "mean_difference": 0.35, "mean_absolute_difference_as_percent_of_the_mean_size": 1.3, "mean_absolute_difference_in_changes_between_members_as_percent_of_their_mean_size": 4.7}}}, {"quantity": "the guest's mean stiffness against being moved alone, as a change in per cent from that of the atom that it replaces", "methods_and_checks": ["Each value is from VASP's force constants in that method, our T-matrix for one defect, and phono3py's Boltzmann equation, with our own sum over the three lowest branches. HSE06 and PBEsol take part of their force constants from r²SCAN, so the three aren't independent. Scattering by free carriers is left out, and for dopants that give them the measured added resistivity is typically four times r²SCAN's. For other impurities r²SCAN's is typically off by a factor of 1.6, either way. Both missed our pass mark of 1.5."], "members": [{"member": "a charge of +1", "note": "It's at 3a (0, 0, 0.0973). In r²SCAN the guest has moved 0.7 Å off the site of the O that it replaces, so it isn't a plain substitution.", "r²SCAN": 63.0, "HSE06": 70.0, "PBEsol": 65.0}, {"member": "a charge of −1", "note": "It's at 3a (0, 0, 0.0973).", "r²SCAN": 28.0, "HSE06": 31.0, "PBEsol": 30.0}], "agreement": {"margin": 2.0, "all methods": {"on_each_member's_sign": {"agree": 2, "disagree": 0}, "on_each_pair's_order": {"agree": 1, "disagree": 0}}, "HSE06 against r²SCAN": {"on_each_member's_sign": {"agree": 2, "disagree": 0}, "on_each_pair's_order": {"agree": 1, "disagree": 0}, "mean_difference": 5.0, "mean_absolute_difference_as_percent_of_the_mean_size": 11.0, "mean_absolute_difference_in_changes_between_members_as_percent_of_their_mean_size": 11.4}, "PBEsol against r²SCAN": {"on_each_member's_sign": {"agree": 2, "disagree": 0}, "on_each_pair's_order": {"agree": 1, "disagree": 0}, "mean_difference": 2.0, "mean_absolute_difference_as_percent_of_the_mean_size": 4.4, "mean_absolute_difference_in_changes_between_members_as_percent_of_their_mean_size": 0.0}}}]}